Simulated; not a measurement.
{"formula": "(H3O)Br·3H2O", "space_group": "P2_1", "property": "Bader charges", "method": {"name": "r²SCAN+rVV10, with Bader's analysis of the density", "program": "our DFT code", "known_error": "In our tests on over 100 crystals, our DFT code's and VASP's mean charges of an element differed by 0.01 e in the median, and by about 0.3 e at most, in perchlorates, where our DFT code's match a calculation with all the electrons."}, "notes": ["Sites are numbered by element in the order of the structure's list, and are given only where an element's atoms differ by 0.05 e or more.", "A Bader charge is not an oxidation state: in a salt it's usually smaller, and in an alloy it also counts how the atoms share the space.", "Our own script averages the atoms' charges, and gives any maximum of the density on a bond between two like atoms of a non-metal or metalloid to those atoms.", "The remaining notes are on the crystal's structure and ground state.", "In a crystal of molecules, the gap in r²SCAN+rVV10 was typically 35 to 45% narrower than by G₀W₀ in our tests."], "caution": "The crystal's structure or ground state is in some doubt; see the notes after the results.", "values": {"mean_charges_e": {"O": -1.24, "H": 0.63, "Br": -0.71}, "charges_of_unlike_sites_e": {"O1": -1.23, "O2": -1.24, "O3": -1.24, "O4": -1.28, "O5": -1.24, "O6": -1.25, "O7": -1.26, "O8": -1.22, "H1": 0.61, "H2": 0.6, "H3": 0.64, "H4": 0.67, "H5": 0.6, "H6": 0.64, "H7": 0.61, "H8": 0.61, "H9": 0.64, "H10": 0.67, "H11": 0.67, "H12": 0.67, "H13": 0.6, "H14": 0.6, "H15": 0.67, "H16": 0.61, "H17": 0.65, "H18": 0.6}, "mean_basin_volumes_Å3": {"O": 18.2, "H": 1.8, "Br": 39.2}}, "structure": {"cell": {"a": 6.88, "b": 11.243, "c": 7.173, "beta": 110.77}, "sites": [["O", "2a", 0.0015, 0, 0.3022], ["O", "2a", 0.1155, 0.2196, 0.7991], ["O", "2a", 0.1948, 0.2103, 0.456], ["O", "2a", 0.2221, 0.8486, 0.556], ["O", "2a", 0.245, 0.7181, 0.0033], ["O", "2a", 0.3909, 0.6896, 0.4104], ["O", "2a", 0.4444, 0.2196, 0.0928], ["O", "2a", 0.4613, 0.9874, 0.8063], ["H", "2a", 0.0056, 0.4852, 0.8351], ["H", "2a", 0.0545, 0.1413, 0.8034], ["H", "2a", 0.1174, 0.1411, 0.3828], ["H", "2a", 0.1323, 0.9036, 0.4463], ["H", "2a", 0.143, 0.4931, 0.7034], ["H", "2a", 0.1452, 0.2197, 0.6738], ["H", "2a", 0.1454, 0.2801, 0.3715], ["H", "2a", 0.165, 0.7921, 0.9727], ["H", "2a", 0.2883, 0.707, 0.1485], ["H", "2a", 0.2953, 0.7876, 0.4981], ["H", "2a", 0.3049, 0.2218, 0.9658], ["H", "2a", 0.3279, 0.9022, 0.6632], ["H", "2a", 0.371, 0.6114, 0.4602], ["H", "2a", 0.394, 0.475, 0.1832], ["H", "2a", 0.4232, 0.7229, 0.9527], ["H", "2a", 0.4525, 0.1404, 0.157], ["H", "2a", 0.4556, 0.1993, 0.5422], ["H", "2a", 0.4619, 0.9729, 0.9411], ["Br", "2a", 0.0553, 0.4514, 0.1641], ["Br", "2a", 0.4747, 0.4621, 0.7185]], "relaxed_in": "r²SCAN+rVV10", "starting_structure": "a calculated one from the Materials Project"}, "ground_state": {"method": "r²SCAN+rVV10", "program": "our DFT code", "energy_above_hull_meV_per_atom": 0, "magnetic_order": "none"}, "notes_on_the_results": {"notes": ["The remaining notes are on the crystal's structure and ground state.", "The crystal's relaxation began in space group P1 with 56 atoms in the primitive cell, and ended within 0.03 Å of the higher symmetry of space group P2_1.", "Learned potentials relaxed some other structures of this formula and put them higher, and DFT didn't calculate them, so one may still be lower."]}, "run_times": {"this_property": ["Our DFT code, r²SCAN+rVV10 single point with Bader charges (56 atoms, 80 k-points): 53 s on 16 vCPUs (Intel Xeon)."]}}